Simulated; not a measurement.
{"formula": "CsTlGeO4", "space_group": "P2_1/m", "property": "effective masses", "method": {"name": "r²SCAN without spin–orbit coupling or phonons, as the bare bands' conductivity masses, averaged over each edge's carriers at 300 K", "program": "The DFT code and BoltzTraP2 26.3.1", "known_error": "We have no test on bands as narrow as its holes', whose masses depend strongly on the functional, and whose real carriers often hop as small polarons, while in our tests the electrons' masses of 12 semiconductors were 8% off HSE06's."}, "notes": ["A carrier's mass is the harmonic mean over directions.", "The distance to the next band is the least at one k-point, among the states within 0.1 eV of the edge.", "Values are capped at 50 mₑ. A heavier mass is only rough, and the interpolation's noise can make it far too light.", "The remaining notes are on the crystal's structure and ground state.", "The gap in r²SCAN is typically 20 to 30% too narrow, by our tests."], "values": {"electron_mass_mₑ": 0.45, "electron_masses_by_direction_mₑ": {"at 3° from the normal to the ab plane": 0.82, "across that direction": 0.37}, "electron_density_of_states_mass_mₑ": 0.46, "effective_density_of_conduction_states_at_300_K_per_cm3": 7.9e+18, "conduction_bottom_at": "Γ", "distance_to_the_next_conduction_band_eV": 1.86, "hole_mass_mₑ": 3.1, "hole_masses_by_direction_mₑ": {"along b": 1.1, "along a": 9.4, "normal to the ab plane": "over 50"}, "hole_density_of_states_mass_mₑ": 6.1, "effective_density_of_valence_states_at_300_K_per_cm3": 3.8e+20, "valence_top_at": "Γ", "distance_to_the_next_valence_band_eV": 0.03}, "structure": {"cell": {"a": 5.685, "b": 5.934, "c": 8.028, "beta": 108.91}, "sites": [["Cs", "2e", 0.2009, 0.25, 0.4369], ["Tl", "2e", 0.2978, 0.25, 0.9592], ["Ge", "2e", 0.7538, 0.25, 0.8512], ["O", "2e", 0.9283, 0.25, 0.7083], ["O", "2e", 0.9798, 0.25, 0.0602], ["O", "4f", 0.4652, 0.5267, 0.1683]], "relaxed_in": "r²SCAN", "starting_structure": "a calculated one from the Alexandria database"}, "ground_state": {"method": "r²SCAN", "program": "dft", "energy_above_hull_meV_per_atom": 50, "magnetic_order": "none"}, "notes_on_the_results": {"notes": ["Holes, whose edge lies at Γ: 1.15 mₑ along b, 9.37 along a and 250 normal to the ab plane, with a harmonic mean of 3.05. Their density-of-states mass, with all bands and valleys, is 6.14 mₑ. At the edge's own wavevector, the next band lies 0.26 eV lower. Among the states within 0.1 eV of the edge, that vertical distance falls to about 0.03 eV."]}, "run_times": {"this_property": ["r²SCAN single point with band energies, 6 runs (14 atoms, 36 k-points): from 9 s (bands at 93 k-points) to 22 s (bands at 320 k-points) on 16 vCPUs, summing to 74 s.", "r²SCAN single point with band energies (14 atoms, 36 k-points, bands at 1 k-point): 11 s on 4 vCPUs (Intel Xeon).", "BoltzTraP2, band interpolation and Boltzmann transport (14 atoms, 7 bands, 672 irreducible k-points): 30 s on 4 vCPUs (AMD EPYC).", "Together these used 22 vCPU-minutes."]}}